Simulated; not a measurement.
{"formula": "Ba3MnSb2O9", "space_group": "C2/c", "property": "Bader charges", "method": {"name": "r²SCAN+U (U = 1.7 eV on Mn), with Bader's analysis of the density", "program": "our DFT code", "known_error": "In our tests on over 100 crystals, our DFT code's and VASP's mean charges of an element differed by 0.01 e in the median, and by about 0.3 e at most, in perchlorates, where our DFT code's match a calculation with all the electrons."}, "notes": ["A Bader charge is not an oxidation state: in a salt it's usually smaller, and in an alloy it also counts how the atoms share the space.", "Our own script averages the atoms' charges, and gives any maximum of the density on a bond between two like atoms of a non-metal or metalloid to those atoms.", "The values leave out spin–orbit coupling.", "The remaining notes are on the crystal's structure and ground state.", "In our tests on oxides of divalent Mn or Ni, the gap in r²SCAN with a U was mostly too narrow, by up to 1.8 eV.", "r²SCAN+U can choose the wrong magnetic order, or give one to a crystal that really has none."], "caution": "The crystal's structure or ground state is in some doubt; see the notes after the results.", "values": {"mean_charges_e": {"Ba": 1.62, "Mn": 1.6, "Sb": 2.95, "O": -1.37}, "mean_basin_volumes_Å3": {"Ba": 23.1, "Mn": 9.3, "Sb": 9.0, "O": 13.9}}, "structure": {"cell": {"a": 5.917, "b": 10.242, "c": 14.63, "beta": 90.76}, "sites": [["Ba", "4e", 0, 0.0014, 0.25], ["Ba", "8f", 0.0052, 0.333, 0.5889], ["Mn", "4a", 0, 0, 0], ["Sb", "8f", 0.0087, 0.3337, 0.1526], ["O", "4e", 0, 0.4813, 0.25], ["O", "8f", 0.0188, 0.171, 0.0858], ["O", "8f", 0.2245, 0.4144, 0.4219], ["O", "8f", 0.2209, 0.2602, 0.2555], ["O", "8f", 0.2382, 0.0855, 0.9076]], "relaxed_in": "r²SCAN+U (U = 1.7 eV on Mn)", "starting_structure": "a calculated one from the Materials Project"}, "ground_state": {"method": "r²SCAN+U", "program": "our DFT code", "energy_above_hull_meV_per_atom": 0, "magnetic_order": "antiferromagnetic"}, "notes_on_the_results": {"notes": ["The remaining notes are on the crystal's structure and ground state.", "A non-collinear magnetic order, of which none was calculated, is likely to be lower."]}, "run_times": {"this_property": ["Our DFT code, r²SCAN+U single point with Bader charges (60 atoms, 48 k-points, spin-polarised): 2.5 min on 16 vCPUs (AMD EPYC)."]}}